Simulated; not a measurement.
{"material": "amorphous C₉₁H₉ at 2.276 g/cm³", "nominal_atomic_percent": {"C": 91.0, "H": 9.0}, "how_its_cells_were_made": "Learned potentials (NEPs) cooled 6 melts of about 110 atoms (starting temperature 4000 K) at 140 to 560 K/ps, at the stated density. Of several coolings of each, the amorphous one of lowest energy was annealed by the learned potential PET-MAD. The amorphous ones were 3 from NEP89. VASP, in r²SCAN+rVV10 without spin, then relaxed each glass's atoms at 0 K. Springs hindered gas molecules from forming while it was hot. The density is an input. So fast a quench leaves far more dangling bonds than a real film has, and the composition may really crystallise or unmix.", "cell": "Number 3 of 3. One cell's values scatter about the glass's.", "atoms_in_the_cell": {"C": 100, "H": 10}, "structure": {"method": "A learned potential's quench, last relaxed in r²SCAN+rVV10 by our DFT code.", "cubic_cell_side_angstrom": 9.596, "positions_angstrom": {"C": [[0.81, 6.67, 4.21], [1.87, 2.57, 4.1], [9.11, 7.01, 4.7], [2.47, 3.21, 3.01], [4.04, 9.23, 6.68], [0.25, 3.51, 7.95], [6.4, 7.64, 5.69], [6.75, 6.53, 4.83], [2.5, 5.65, 1.4], [1.35, 2.55, 7.73], [3.28, 8.44, 7.5], [3.33, 3.43, 5.93], [8.03, 1.04, 4.56], [1.34, 2.07, 6.36], [5.28, 1.33, 4.71], [8.7, 3.77, 2.54], [1.18, 7.16, 2.9], [1.97, 1.73, 8.75], [0.57, 6.74, 0.54], [3.02, 7.54, 0.2], [7.87, 4.16, 3.65], [3.59, 8.31, 8.86], [0.12, 1.65, 5.98], [1.9, 5.14, 8.78], [8.43, 4.64, 4.8], [5.37, 1.48, 8.1], [2.05, 6.4, 0.15], [0.55, 4.85, 8.29], [8.41, 7.89, 1.96], [0.27, 7.45, 1.88], [6.09, 7.85, 1.53], [4.87, 5.33, 1.93], [7.77, 5.36, 7.88], [8.13, 0.99, 2.16], [7.35, 1.4, 3.31], [8.62, 4.84, 1.63], [3.62, 9.25, 5.31], [3.45, 6.26, 3.57], [6.14, 4.7, 1.77], [6.6, 6.11, 7.52], [5.4, 0.24, 7.19], [6.12, 3.83, 7.31], [4.54, 5.53, 6.32], [3.82, 5.02, 1.2], [5.16, 0.97, 2.32], [6.11, 3.45, 1.06], [3.71, 4.75, 5.56], [7.49, 3.96, 7.68], [8.14, 6.06, 4.97], [6.27, 8.67, 7.82], [5.64, 5.18, 7.11], [5.59, 0.73, 0.92], [8.93, 9.33, 0.35], [0.61, 2.15, 3.77], [6.53, 9.13, 0.77], [1.39, 4.72, 1.52], [7.93, 9.33, 1.44], [6.8, 4.96, 3.1], [0.22, 5.35, 1.12], [0.2, 2.75, 2.47], [3.14, 9.29, 1.98], [2.94, 5.55, 4.6], [6.59, 8.95, 5.22], [7.45, 1.41, 5.89], [4.02, 0.42, 2.9], [7.75, 9.18, 4.6], [6.01, 1.4, 3.38], [8.47, 8.23, 9.08], [1.62, 0.97, 0.24], [7.32, 7.09, 1.8], [2.86, 4.07, 8.92], [4.12, 0.46, 4.34], [6.05, 5.96, 3.84], [2.74, 2.8, 8.17], [8.55, 3.04, 7.62], [4.89, 7.5, 2.05], [9.27, 1.55, 1.7], [3.83, 2.92, 7.17], [6.12, 0.65, 5.85], [5.24, 1.61, 9.48], [0.21, 0.75, 0.61], [2.58, 6.8, 2.5], [7.39, 5.62, 1.82], [2.44, 0.41, 1.14], [5.01, 3.04, 0.37], [0.38, 9.33, 4.51], [3.43, 7.84, 1.67], [1.47, 3.49, 2.1], [8.47, 1.91, 6.69], [9.51, 1.16, 4.6], [4.83, 6.32, 3.04], [8.94, 8.43, 4.55], [6.46, 7.5, 7.04], [5.2, 2.8, 7.45], [9.23, 7.07, 8.97], [3.92, 4.01, 0.22], [7.01, 8.69, 8.97], [1.58, 5.8, 4.91], [9.04, 5.81, 8.28], [2.29, 2.59, 5.44]], "H": [[6.98, 2.82, 1.07], [2.89, 8.49, 5.07], [4.98, 2.33, 5.0], [3.47, 3.59, 2.99], [1.43, 9.11, 4.58], [4.42, 6.59, 6.17], [9.34, 4.2, 5.18], [1.2, 5.41, 5.85], [2.41, 7.93, 7.09], [4.32, 9.0, 9.23]]}}, "density": {"method": "It's an input.", "g_per_cm3": 2.28}, "pressure": {"method": "The static pressure at that density, in r²SCAN+rVV10 by our DFT code.", "known_error": "It was within 1.5 GPa of VASP's in 19 films. It depends on the quench, and isn't a prediction of a deposited film's stress.", "gpa": 6.0}, "thermal_conductivity": {"method": "Calculated by the harmonic theory of Allen and Feldman, in r²SCAN+rVV10 without spin, by our plane-wave PAW DFT code. That relaxed the cell's atoms again at its volume, to 0.003 eV/Å, and found its force constants by perturbation theory, at 500 eV and the k-point (¼, ¼, ¼). They were interpolated to 4×4×4 wavevectors. The long-ranged forces of the Born charges are left out in this cell, where the filled and empty levels at that k-point, which may be a defect's, lie within 0.5 eV, and the levels there are smeared by 0.05 eV. A mode's diffusivity sums its couplings to the others by the heat flux, and we gave that sum's delta function a Gaussian's standard deviation of 2.6 meV, which is four spacings of the lower half of the modes. The modes have Bose–Einstein statistics, and the structure is frozen at every temperature. Anharmonicity, the long free paths of sound waves, any electrons' heat and a film's interfaces are left out.", "known_error": "It failed its check, and can read far too low. For 17 films of silicon nitride, silicon and carbon at room temperature, it gave a median 0.7 of the measured value, and 0.4 to 1.0 for eight in ten. It told them apart no better than one constant does. Hydrogenated silicon came out at a third of the measured value, and a bulk diamond-like carbon at under a tenth. Three carbon films read 0.8 to 1.5 at room temperature, and 0.4 to 0.9 at 100 K.", "cautions": ["Some of these results are doubtful; see the notes after them."], "at_300_k_w_per_m_k": 1.52, "along_x_y_and_z_at_300_k_w_per_m_k": [1.8, 1.39, 1.38], "by_temperature_w_per_m_k": {"100 K": 0.396, "150 K": 0.712, "200 K": 1.02, "250 K": 1.29, "300 K": 1.52, "400 K": 1.88, "500 K": 2.11, "600 K": 2.27}, "notes_on_the_results": {"cautions": ["In this cell, halving or doubling the Gaussian changes the value at 100 K by 19%."]}}, "notes_on_the_results": {"remarks": ["3 of the 6 melts ended with crystallites or stacked layers, and are left out."]}, "run_times": ["r²SCAN+rVV10 relaxation, perturbation theory and Allen–Feldman sums in our DFT code (110 atoms): 402 s on 16 vCPUs (AMD EPYC)."]}